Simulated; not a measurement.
{"property": "XPS core-level shifts at a defect", "host": "monoclinic HfO₂", "formula": "HfO2", "space_group": "P2_1/c", "defect": "As on a site of O", "symbol": "As_O(-1)", "charge": -1, "series": ["Core-level shifts of As in monoclinic HfO₂", "Core-level shifts of the host's atoms around a guest on a site of O in monoclinic HfO₂"], "method": "Every value is calculated by DFT, and not measured, in the plane-wave PAW program VASP 6.6.1. The cell has 144 sites, on a lattice from r²SCAN in our DFT code, with one mean-value k-point, a cutoff of 410 eV and the PAW files As_GW, Hf_sv_GW and O. The start is the lowest state of this charge in an earlier search of many sites, shapes and spins, in r²SCAN and HSE06. Its relaxation is in the meta-GGA r²SCAN, as a closed shell. That state's bonds, charges and core levels are used to choose at most three atoms, within 5.5 Å of the defect. On that structure, r²SCAN, the screened hybrid HSE06 and the GGA PBEsol give each one's binding energy as the difference of two total energies (ΔSCF), without and with a whole core hole. Its electron leaves the cell, the valence electrons relax, and the atoms and the other core electrons are held. The hole has no spin, and there is no spin–orbit coupling. Such an energy holds a constant of the PAW file, so only its shift is given, from a reference in the same supercell. Our own code aligns each cell with the perfect one by its far atoms' core levels, and takes out the potential of a charged defect's images, as Kumagai and Oba's point charges (Phys. Rev. B 89, 195205) in the crystal's calculated static permittivity. Bader charges are from critic2, with the smooth valence density summed in the whole density's basins, so they can differ from all-electron ones. The warm-ups start from neutral atoms' density, which in a charged cell draws a harmless warning from VASP's mixer (BRMIX).", "definitions": "A positive shift is to a higher binding energy. It's that between two peaks of one sample, with one Fermi level, in the limit of few defects. A defect that moves the Fermi level also moves all the peaks together, which isn't counted. A charged defect's own potential is counted, with no screening by free carriers or by a nearby defect of the other sign. The initial-state part is from the Kohn–Sham core level in the ground state, and the screening part is the rest, which is negative where the electrons screen the hole better than at the reference. The final state is the one that an SCF with a closed shell reached, and there are no satellites, widths or intensities. Few atoms lie beside a dilute defect, so a shift doesn't show that its peak could be seen. A small v is a vacancy.", "lab_check": "This method missed its lab check, whose mark was a mean miss of 25%. On 36 shifts of a host's atom with one or two known bonds changed, r²SCAN's mean miss was 0.63 eV, or 56% of the measured shifts' mean size (59% in HSE06 and 52% in PBEsol). Of the 34 that were measured at 0.3 eV or more, it gave 33 the right sign and 1 almost no shift, but it gave the smaller shift of Si–H in silicon the wrong sign. All are lines of O, C, Si, Ge or As, so no metal's line was checked, and none was measured at a lone defect in a bulk crystal. They are of the same bond at a surface, at an interface or in a film, where its strain, screening and charge differ. Our shift was too large in 13 of the 14 where our defect was charged (mostly O–H), and too small in 15 of the 22 where it was neutral. On 6 shifts between two forms of a guest, mostly in heavily doped or implanted samples, r²SCAN's mean miss was 2.55 eV (89%), with every sign right. Most of that miss is from two shifts in SiO₂ between forms of opposite charge, which it made about 2.5 times too large.", "known_error": "In our tests in r²SCAN, a cell about twice as large moved 35 shifts at 16 charged defects by a mean 0.02 eV (1.5% of their mean size) and at most 0.08, and 12 shifts at 6 neutral ones by a mean 0.04 eV (6%) and at most 0.15, at a deep defect in silicon. A cutoff of 600 eV with harder PAW files for the light elements moved 20 shifts by a mean 0.01 eV (0.7%). Like atoms' core levels in the perfect cells differ by up to 0.04 eV, and mostly by under 0.01, so a shift of under 0.1 eV means little. Searching 47 defects again, with three times the random moves, found a state that was over 0.1 eV lower at 5 of their 154 stable charges (3%), all in oxides.", "notes": ["A list of an atom's neighbours stops at twelve or fourteen, and may skip mere contacts, so more atoms can lie within its range of lengths.", "This PAW file for As freezes the shallow 3d shell that holds the hole, which can put its shifts off, above all beside O or F. ", "In our tests on a few gas molecules, this PAW file for Hf, with its frozen core, made Hf 4f shifts from the HfO₂ molecule's line about 0.3 eV (19%) larger than all-electron ΔSCF's in PySCF."], "lines": [{"line": "As 3d", "atom": "As1", "which": "the defect's own As", "neighbours_in_r²SCAN": "5 Hf at 2.43 to 3.07 Å and 8 O at 2.73 to 3.07 Å", "Bader_charge_in_r²SCAN_e": -1.24, "against": "the line of As_Hf(+1) in the same crystal", "shift_eV": {"r²SCAN": -6.65, "HSE06": -6.74, "PBEsol": -6.03}, "agreement_between_methods": "The three methods agree on the sign. They span 0.71 eV, or 11% of their mean size.", "parts_in_r²SCAN_eV": {"initial_state": -6.51, "screening": -0.14}, "alignment_and_images_included_in_r²SCAN_eV": -0.23, "reference_sites_in_r²SCAN": [{"neighbours": "6 O at 1.81 to 2.04 Å", "Bader_charge_e": 2.66}]}, {"line": "Hf 4f", "atom": "Hf3", "which": "the Hf whose bonds the defect changes most, or one of several such, which is on or near a site of its own, 2.4 Å from the nearest part of the defect", "neighbours_in_r²SCAN": "6 O at 2.05 to 2.35 Å and 1 As at 2.44 Å", "Bader_charge_in_r²SCAN_e": 2.43, "against": "the line of Hf in the perfect crystal", "shift_eV": {"r²SCAN": -0.97, "HSE06": -0.98, "PBEsol": -0.89}, "agreement_between_methods": "The three methods agree on the sign. They span 0.09 eV, or 10% of their mean size.", "parts_in_r²SCAN_eV": {"initial_state": -0.55, "screening": -0.42}, "alignment_and_images_included_in_r²SCAN_eV": -0.1, "reference_sites_in_r²SCAN": [{"neighbours": "7 O at 2.04 to 2.25 Å", "Bader_charge_e": 2.65}]}, {"line": "O 1s", "atom": "O5", "which": "of the O at and around the defect, the one with the largest initial-state shift, which is on or near a site of its own, 2.7 Å from the nearest part of the defect", "neighbours_in_r²SCAN": "3 Hf at 2.08 to 2.18 Å and 1 O at 2.64 Å", "Bader_charge_in_r²SCAN_e": -1.3, "against": "the line of O on the same kind of site in the perfect crystal", "shift_eV": {"r²SCAN": -0.73, "HSE06": -0.72, "PBEsol": -0.67}, "shift_from_the_mean_line_of_all_its_sites_eV": {"r²SCAN": -0.97, "HSE06": -0.98, "PBEsol": -0.91}, "agreement_between_methods": "The three methods agree on the sign. They span 0.06 eV, or 8% of their mean size.", "parts_in_r²SCAN_eV": {"initial_state": -0.49, "screening": -0.24}, "alignment_and_images_included_in_r²SCAN_eV": -0.1, "reference_sites_in_r²SCAN": [{"share": 0.5, "neighbours": "4 Hf at 2.14 to 2.25 Å", "Bader_charge_e": -1.35, "shift_from_the_mean_eV": 0.24}, {"is_this_atom's": true, "share": 0.5, "neighbours": "3 Hf at 2.04 to 2.14 Å", "Bader_charge_e": -1.29, "shift_from_the_mean_eV": -0.24}]}], "structure_in_r²SCAN": {"shape": "One As lies 0.90 Å from a 3-fold site of O, with 5 Hf at 2.43 to 3.07 Å and 7 O at 2.73 to 2.99 Å. The site of O that holds As is of kind 2 of 2, which has 3 Hf at 2.04 to 2.14 Å in the perfect crystal.", "largest_force_eV_per_Å": 0.03, "triplet_above_the_closed_shell_at_this_structure_and_k_point_eV": 2.51, "nearest_and_most_shifted_atoms": {"columns": "atom, x, y and z (Å from the defect's middle), Bader charge (e), and initial-state shift (eV; As 3d, Hf 4f and O 1s) from its own site in the perfect crystal, or for one of the defect's own atoms from its reference", "rows": ["As1 0.000 0.000 0.000 -1.24 -6.51", "Hf2 2.293 0.692 -0.414 +2.44 -0.50", "Hf3 -1.036 -2.210 0.100 +2.43 -0.55", "Hf4 -0.404 0.227 -2.596 +2.50 -0.22", "O5 1.164 2.468 0.153 -1.30 -0.49", "O6 -2.031 -1.010 -1.660 -1.36 -0.30", "O7 -0.344 -1.681 2.228 -1.30 -0.43", "Hf8 -1.237 0.134 2.544 +2.59 -0.20", "O9 -1.567 1.847 -1.490 -1.36 -0.32", "O10 -1.986 1.683 1.216 -1.35 -0.34", "O11 -2.581 -0.954 1.029 -1.35 -0.39", "O12 1.393 1.213 -2.348 -1.30 -0.14", "Hf13 -2.987 0.570 -0.431 +2.63 -0.14", "O14 2.776 -0.855 0.998 -1.35 -0.20", "O15 0.468 1.255 2.858 -1.30 -0.13", "O16 0.808 -3.090 0.309 -1.30 -0.06", "O17 -4.251 2.079 0.277 -1.30 -0.32"]}, "references": {"As_Hf(+1)": "One As lies on a 7-fold site of Hf, with 6 O at 1.81 to 2.04 Å."}, "primitive_cell_Å": ["5.1136 0.0000 -0.0068", "0.0000 5.1816 0.0000", "-0.8647 0.0000 5.2237"], "supercell_matrix": [[-1, 2, -1], [1, 2, 1], [2, -1, -1]], "nearest_image_Å": 12.4}, "run_times": ["r²SCAN relaxation in VASP, with core levels and a triplet's single point, 2 runs (144 atoms): 1,447 to 1,531 s each on 16 vCPUs (AMD EPYC).", "r²SCAN relaxation of the perfect cell in VASP, with core levels and Bader charges (144 atoms): 341 s on 16 vCPUs (AMD EPYC).", "r²SCAN single point in VASP, and its Bader charges in critic2, 3 runs (144 atoms): 193 to 449 s each on 16 vCPUs (AMD EPYC).", "r²SCAN single points without a core hole and with each, in VASP, from a semilocal warm-up, 4 runs (144 atoms): 549 to 1,614 s each on 16 vCPUs (AMD EPYC).", "HSE06 single point without a core hole, in VASP, from a semilocal warm-up, 3 runs (144 atoms): 1,096 to 1,993 s each on 16 vCPUs (AMD EPYC, Intel Xeon).", "HSE06 single point with a core hole, in VASP, from a semilocal warm-up, 7 runs (144 atoms): 1,044 to 2,080 s each on 16 vCPUs (AMD EPYC, Intel Xeon).", "PBEsol single points without a core hole and with each, in VASP, from a semilocal warm-up, 4 runs (144 atoms): 261 to 549 s each on 16 vCPUs (AMD EPYC).", "PBEsol single point without a core hole, in VASP, from a semilocal warm-up (144 atoms): 222 s on 16 vCPUs (AMD EPYC)."]}